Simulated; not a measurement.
{"formula": "Ba(OH)I", "space_group": "Pnma", "property": "point defect", "of": {"defect": "I on O's site"}, "method": {"name": "r²SCAN+rVV10 supercell at one k-point, searched from several starting structures in PBEsol, relaxed in VASP, given its energies by single points in our DFT code, corrected for its size, and set against HSE06's band edges", "program": "VASP 6.6.1 for the supercells' structures, with our DFT code for their energies, our DFT code for the band edges and the permittivity, and pydefect 0.10.1 for the correction", "known_error": "This sort of defect wasn't checked systematically, but donors' levels deeper than 0.1 eV were 0.4 eV from measured ones on average, and anion vacancies' 0.6 eV, and localised holes were up to 0.8 eV too deep; formation energies were 0.5 eV off for Schottky and Frenkel pairs, nearly all in halides, and a like calculation of neutral oxygen vacancies was 0.8 eV off. All those tests but the oxygen vacancies' had VASP's energies for the supercells, and not our DFT code's. The cells weren't relaxed again in our DFT code, which would usually change the energies only slightly. A capture's relaxation and emission peak are more sensitive to that."}, "notes": ["Charges from +1 to −3 were calculated, in a supercell of 64 atoms whose images lie 12.0 Å apart. There, at one mean-value k-point, away from Γ, VASP relaxed 20 defect structures with PBEsol, and then, with r²SCAN+rVV10, the best at each charge that the defect held. A relaxation stops, often at its first step in the second functional, once it is predicted to gain under 4 meV more in the first or 8 meV in the second, and that gain is counted. One that runs out of steps may have up to 50 meV left. The size correction (after Kumagai and Oba) uses a static permittivity of 7.2 to 9.9 by axis.", "The remaining notes are on the crystal's structure and ground state.", "The gap in r²SCAN+rVV10 is typically 20 to 30% too narrow, by our tests.", "With spin–orbit coupling a gap in r²SCAN+rVV10 is usually too narrow, so it needn't be nearer the real one than the gap without."], "caution": "Some of these results are doubtful; see the notes after them.", "values": {"host_band_gap_eV": 5.27, "stable_charges": [1, 0, -1], "transition_levels": [{"charges": "+1/0", "above_valence_band_eV": null, "below_conduction_band_eV": null}, {"charges": "0/-1", "above_valence_band_eV": 2.78, "below_conduction_band_eV": 2.49, "kind": "hole localised at the defect"}], "formation_energy_with_fermi_level_at_valence_band_top_eV": {"+1": 0.66, "0": 3.22, "-1": 6.0, "-2": 11.74}, "formation_energy_with_fermi_level_in_mid_gap_eV": 3.22, "growth_for_these_energies": {"favours_the_defect": "most", "chemical_potentials_from_elements_at_0_K_eV": {"I": -1.06, "O": -2.44}, "in_equilibrium_with": ["H₂ gas at 1000 K and 1 bar", "solid BaI₂ from the Materials Project"]}, "opposite_growth": {"chemical_potentials_from_elements_at_0_K_eV": {"I": -1.27, "O": -1.41}, "in_equilibrium_with": ["solid Ba(OH)₂ from the Materials Project", "solid Ba₄O₃I₂ from our own calculations", "solid Ba₅I₂O₁₂ from the Materials Project"], "adds_to_formation_energy_eV": 1.25}, "unpaired_electrons": {"+1": 0, "0": 1, "-1": 0}, "capture_of_a_carrier": {"charge_before": 0, "captures": "electron", "zero_phonon_line_eV": 2.49, "relaxation_energy_eV": 1.18, "mean_phonon_energy_meV": 91, "huang_rhys_factor": null, "classical_barrier_to_nonradiative_capture_eV": 0.36, "emission_peak_if_radiative_eV": 1.31, "emission_width_at_300_K_eV": 0.79}}, "structure": {"cell": {"a": 7.981, "b": 4.481, "c": 11.002}, "sites": [["Ba", "4c", 0.1884, 0.25, 0.0813], ["O", "4c", 0.3676, 0.25, 0.4646], ["H", "4c", 0.285, 0.25, 0.4005], ["I", "4c", 0.4695, 0.25, 0.8195]], "relaxed_in": "r²SCAN+rVV10", "starting_structure": "a calculated one from the Materials Project"}, "ground_state": {"method": "r²SCAN+rVV10", "program": "our DFT code", "energy_above_hull_meV_per_atom": 0, "magnetic_order": "none"}, "notes_on_the_results": {"notes": ["Aligned by the mean electrostatic potential, HSE06's valence-band top lies 0.43 eV below r²SCAN+rVV10's, and its conduction-band bottom 0.15 eV above r²SCAN+rVV10's, whose gap is 4.70 eV with the supercell's settings. These values leave out spin–orbit coupling, which narrows the ground state's gap by 0.28 eV. Unless it is said below, a deep level stays put while those edges move, so its depth changes by that edge's shift.", "The formation energies and levels are from single points in our DFT code with r²SCAN+rVV10, at the same k-point, on the structures that VASP relaxed: the perfect cell's and the defect's at charges of +1, 0, −1, −2 and −3, and also as the trapped hole distorts it. The elements' energies are our DFT code's too, as the chemical potentials are. The structures, the spins, the orbitals that decide which states count and the relaxation that follows a capture are VASP's. So are r²SCAN's own gap and band edges above, and the energy by which the perfect crystal traps a carrier, which therefore compares only roughly with the energies here.", "The level (+1/0) isn't settled, since if the localised hole comes out too deep, it comes out too near the valence band. The crossing (+1/−1) doesn't depend on that, and lies 2.67 eV above the valence-band top. At the level (0/−1) the hole is localised on and around one H (one with 2 I neighbours). Its energy is taken from the orbital that it empties, in the distorted cell with that orbital filled, since r²SCAN would spread it out, and moves with the valence-band top from r²SCAN to HSE06.", "At a charge of +1, it has 1 H at 1.94 Å, where O had 1 H at 0.97 Å, and lies 0.8 Å off the site, and one H atom has moved 1.9 Å away from the defect's site. At a charge of −1, it has 4 Ba at 3.28 to 3.48 Å, 2 O at 3.65 Å, 4 I at 3.66 to 3.90 Å and 1 H at 3.90 Å, where O had 1 H at 0.97 Å, 3 Ba at 2.62 Å, 2 O at 3.18 Å and 4 I at 3.85 to 4.06 Å, and lies 0.9 Å off the site, and one H atom has moved 3.8 Å away from the defect's site. At a charge of 0 the defect has the localised hole. 39% of its orbital is on one H, with 27% on one I, 9% on one O and 8% on one Ba nearby. The H's 2 bonds to I, of 3.21 Å, change by between −0.77 and +0.12 Å. The angle between those two bonds opens from 121° to 135°. Of the atoms that hold it, one H and one I close from 3.20 to 2.43 Å.", "At a charge of 0 the defect can capture an electron from the conduction-band bottom, which frees 2.49 eV. The atoms then move, by 6.9 amu^½ Å in mass-weighted distance, and give 1.18 eV to phonons, so the emission peaks at 1.31 eV. Of that relaxation, 0.32 eV is the correction for the cell's size, mostly for the ions' polarisation beyond it. The motion and its forces are only those within the cell. By the forces that set off that motion, the phonons' mean energy is 91 meV, and so the Huang–Rhys factor is 13. That makes the band 0.77 eV wide at half its height in the cold, and 0.79 eV at 300 K. The two states' parabolas cross 0.36 eV up, which is the classical barrier to capture without light. Any error in HSE06's gap passes into these energies. Stiff modes rule the phonons' mean energy, and far softer ones the atoms' motion, so that Huang–Rhys factor can't be trusted. In our tests in GaN, this method's emission peaks were 0.15 to 0.9 eV too low.", "At a charge of −1 at least one starting structure didn't settle, or rearranged the whole cell, and is left out.", "By this method a hole also traps itself in the perfect crystal, by 0.57 eV, so no more than the rest of its depth binds it to the defect.", "These numbers aren't settled, and are only for information. Counted from the valence-band top, the runs put the level (+1/0) at 2.56 eV.", "With the Fermi level at the valence-band top, the formation energy is 17.93 eV at a charge of −3. By these runs that charge is never stable, and in a larger cell the defect may not keep it.", "H₂, I₂ and O₂ are taken as no richer than at 1000 K and 1 bar, and all else is at 0 K. The supercell's shape and volume were held, and the strain around this I reaches its images, so the formation energies may be too high or too low.", "At a charge of −2, where it isn't stable, the last carriers may be the band's own, which only so small a cell holds near the defect. The charge 0 is stable by only 0.11 eV, which is within this method's error, so it may not be stable at all. Only the nearest neighbours are listed, so longer bonds may be left out. HSE06 often makes so wide a gap too narrow, by a few tenths of an eV or, in the widest, by over 2 eV, so levels may lie further from one edge or both than is given, and one just inside the true gap may be missed. The edges' error also passes into the formation energies of charged states, and of those with a shallow or localised carrier."]}, "run_times": {"this_property": ["Our DFT code, r²SCAN single point, 2 runs (16 atoms): 10 s (30 k-points) and 23 s (108 k-points) on 4 vCPUs (AMD EPYC).", "Our DFT code, r²SCAN single point with band energies (16 atoms, 30 k-points, bands at 66 k-points): 23 s on 16 vCPUs (Intel Xeon).", "Our DFT code, r²SCAN single point with band energies, 2 runs (16 atoms, 30 k-points): 13 s (bands at 6 k-points) and 14 s (bands at 9 k-points) on 4 vCPUs (AMD EPYC).", "Our DFT code, HSE06 single point with band energies (16 atoms, 20 k-points, bands at 2 k-points): 66 s on 16 vCPUs (AMD EPYC).", "Our DFT code, r²SCAN single point with band energies (16 atoms, 72 k-points, bands at 4 k-points): 18 s on 4 vCPUs (Intel Xeon).", "Our DFT code, r²SCAN DFPT Γ-point phonons, permittivity and Born charges with their ground state (16 atoms, 30 k-points, further k-points of its own for the field's response): 44 s on 16 vCPUs (AMD EPYC).", "pydefect, finite-size charge corrections, 27 runs: 2 to 4 s each on 4 vCPUs (AMD EPYC), summing to 74 s.", "Our DFT code, r²SCAN+rVV10 single point, 7 runs (64 atoms, 1 k-point): from 30 s (charged cell) to 1.7 min (spin-polarised) on 4 vCPUs (Intel Xeon), summing to 7.0 min.", "Our DFT code, r²SCAN+rVV10 single point with band energies, 2 runs (16 atoms, 72 k-points): 26 s (bands at 14 k-points) and 48 s (bands at 4 k-points) on 4 vCPUs (Intel Xeon).", "Its runs, timed or not, include those on the perfect crystal, and any on an element, but not those behind its hull of competing phases."]}}